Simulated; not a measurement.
{"formula": "Th2H2TeS2", "space_group": "R-3m", "property": "effective masses", "method": {"name": "r²SCAN+rVV10 without spin–orbit coupling or phonons, as the bare bands' conductivity masses, averaged over each edge's carriers at 300 K", "program": "The DFT code and BoltzTraP2 26.3.1", "known_error": "We have no test on the bands of thorium, whose masses depend strongly on the functional."}, "notes": ["A carrier's mass is the harmonic mean over directions.", "The distance to the next band is the least at one k-point, among the states within 0.1 eV of the edge.", "In reality an actinide's 5f bands are much changed by spin–orbit coupling and by correlation, which are left out, so the figures for any edge that is made of them are only a rough guide.", "Coordinates of k are in the reciprocal axes of the conventional cell.", "The remaining notes are on the crystal's structure and ground state.", "The gap in r²SCAN+rVV10 is typically 20 to 30% too narrow, by our tests.", "With spin–orbit coupling a gap in r²SCAN+rVV10 is usually too narrow, so it needn't be nearer the real one than the gap without."], "caution": "Some of these results are doubtful; see the notes after them.", "structure": {"cell": {"a": 4.079, "c": 31.598}, "sites": [["Th", "6c", 0, 0, 0.2595], ["H", "6c", 0, 0, 0.3995], ["Te", "3a", 0, 0, 0], ["S", "6c", 0, 0, 0.1202]], "relaxed_in": "r²SCAN+rVV10", "starting_structure": "a calculated one from the Alexandria database"}, "values": {"electron_mass_mₑ": 2.5, "electron_masses_by_direction_mₑ": {"in the ab plane": 2.3, "along c": 3.1}, "electron_density_of_states_mass_mₑ": 5.8, "effective_density_of_conduction_states_at_300_K_per_cm3": 3.5e+20, "conduction_bottom_at": "Γ", "distance_to_the_next_conduction_band_eV": 0.0, "hole_mass_mₑ": 1.2, "hole_masses_by_direction_mₑ": {"in the ab plane": 1.0, "along c": 1.7}, "hole_density_of_states_mass_mₑ": 4.2, "effective_density_of_valence_states_at_300_K_per_cm3": 2.1e+20, "valence_top_at": "near k = (0.19, 0.2, 1.45)", "distance_to_the_next_valence_band_eV": 0.03}, "ground_state": {"method": "r²SCAN+rVV10", "program": "dft", "energy_above_hull_meV_per_atom": 47, "magnetic_order": "none"}, "notes_on_the_results": {"notes": ["Two bands meet at the conduction bottom, to within 5 meV.", "HSE06 puts the conduction bottom at zone-boundary point k = (0, 0.5, 1), so the electrons' masses may differ from these.", "With spin–orbit coupling the valence top is at Γ, so the holes' masses may differ from these."]}, "run_times": {"this_property": ["r²SCAN+rVV10 single point with band energies, 3 runs (7 atoms, 100 k-points): from 5 s (bands at 1 k-point) to 9 s (bands at 49 k-points) on 4 vCPUs (Intel Xeon), summing to 21 s.", "r²SCAN+rVV10 single point with band energies, 4 runs (7 atoms, 100 k-points): from 5 s (bands at 263 k-points) to 7 s (bands at 320 k-points) on 16 vCPUs, summing to 23 s.", "BoltzTraP2, band interpolation and Boltzmann transport (7 atoms, 6 bands, 583 irreducible k-points): 26 s on 4 vCPUs (AMD EPYC).", "Together these used 9.3 vCPU-minutes."]}}